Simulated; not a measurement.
{"material": "bilayer FeC₂N₂S₂", "family": "bilayers of layered halides, oxides and other crystals", "design": {"layer": "FeC2N2S2"}, "joint": "bilayer FeC₂N₂S₂", "method": "Two layers in vacuum, at 0 K, with their atoms and lattice relaxed in r²SCAN+rVV10 (PAW, 500 eV, and 700 eV for the lattice). They are also pressed up to 1.2 Å closer and relaxed again, and the lower minimum is kept. Stiffnesses are those between the layers' centres of mass, with each plane of atoms free to move as a whole, and that for shear is the mean of two directions. The parted layers keep the joint's lattice. Where a crystal has two unlike gaps that alternate, only one is calculated. What is given for one layer is the bottom one's, and the top one may differ. A gap under 0.05 eV is given as 0. None is given unless r²SCAN+rVV10's runs agree in each atom's moment and in the direct gap at the zone's centre, and HSE06 keeps the atoms' spins. The starting order of the spins was picked from collinear starts in one layer, in three cells of twice the area, by single points in r²SCAN+rVV10. It needn't be the lowest, or the real crystal's. Another order replaces parallel spins, and a larger cell the layer's own, only if it is over 10 meV lower for each magnetic atom. No other spin state of the atoms, noncollinear order, order between the layers, stacking or charge-density wave is sought. The band gaps weren't checked against measurements.", "check_against_measurements": {"summary": "The gap was compared with those of 43 bulk crystals (Crystallography Open Database), 36 of them with halogens outermost. On the 40 that gave a value it was 0.02 Å too wide on average, and 0.11 Å off in a change between two of them, against 1.0 Å for predicting none. Only three had gaps under 2 Å, which came out about 0.16 Å too narrow, and without them the error is 0.09 Å against 0.46. All but one had at most 8 atoms in a layer's cell, as only half of the list does. The comparison leaves out hydroxides, which are unchecked, and five layers with pnictogens outermost that had been compared earlier, one of which was 1.1 Å wider than its bulk crystal. The stiffnesses were compared with 13 crystals' each, nearly all from a bulk crystal's elastic constants or vibrations, which needn't be a bilayer's. A change in the shear stiffness was off by a factor of 2.3, against 2.7 for predicting none, and one in the normal stiffness by a factor of 2.6, which is no better than predicting none. Without that same pnictogen the factors are 1.5 and 1.9. The work of separation is unchecked.", "properties": {"gap between the layers": {"bar": "met", "least_change_taken_as_resolved": "0.35 Å"}}, "failed": {"normal stiffness": "an error in a change of 0.96 in the logarithm, against a bar of 0.25 and 0.88 for predicting no change"}}, "caution": "Some of these results are doubtful; see the notes after them.", "start": "The layers began as they lie in a measured crystal, of space group 12 (the Crystallography Open Database's entry 4350773; Bassey et al., Inorganic Chemistry, 2020). Their gap began at 2.78 Å. Once relaxed, they were pressed 1.2 Å closer and relaxed again, which led to the same energy, within 0.002 J/m².", "spins": "In one layer as it began, parallel spins gave a lower energy than none, in r²SCAN+rVV10. Each layer of the joint began with 1 of its 2 magnetic atoms reversed, in a cell of twice the area. In the relaxed bilayer the magnetic atoms' moments, by Hirshfeld's division, have sizes of 3.47 μB on Fe. The cell's net moment is 0.00 μB.", "k_mesh": [8, 10], "values": {"normal_stiffness_GPa_per_nm": 46.4, "breathing_mode_per_cm": 42.2, "breathing_mode_share_of_rigid_motion": 0.99, "shear_stiffness_GPa_per_nm": 12.2, "shear_modes_per_cm": [15.5, 26.3], "gap_between_outermost_nuclei_angstrom": 2.698, "nearest_atoms": "S–C", "nearest_distance_angstrom": 3.58, "work_of_separation_J_per_m2": 0.221, "rigid_pull_angstrom_and_J_per_m2": [[-0.36, 0.0499], [-0.18, 0.0102], [0.0, 0.0], [0.18, 0.0069], [0.36, 0.0229], [0.54, 0.0428], [0.72, 0.0636], [0.9, 0.0834], [1.08, 0.1014]], "one_layer_as_it_lies_in_the_joint": {"method": "HSE06 without spin–orbit coupling", "band_gap_eV": 3.09}, "bilayer": {"method": "HSE06 without spin–orbit coupling", "band_gap_eV": 3.05}}, "structure_before_relaxing": {"lattice_angstrom": [[7.484, 0.0, 0.0], [-1.871, 5.315, 0.0], [0.0, 0.0, 25.92]], "symbols": ["Fe", "S", "S", "N", "N", "C", "C", "Fe", "S", "S", "N", "N", "C", "C", "Fe", "S", "S", "N", "N", "C", "C", "Fe", "S", "S", "N", "N", "C", "C"], "positions_angstrom": [[0.0, 0.0, 9.982], [0.0, 4.57, 11.571], [1.871, 0.745, 8.392], [0.0, 1.775, 11.034], [1.871, 3.54, 8.93], [0.0, 2.921, 11.304], [1.871, 2.394, 8.659], [3.742, 0.0, 9.982], [3.742, 4.57, 11.571], [5.613, 0.745, 8.392], [3.742, 1.775, 11.034], [5.613, 3.54, 8.93], [3.742, 2.921, 11.304], [5.613, 2.394, 8.659], [0.0, 1.601, 15.938], [1.871, 0.855, 17.528], [1.871, 2.346, 14.349], [0.0, 3.376, 16.99], [1.871, 5.14, 14.886], [0.0, 4.522, 17.261], [1.871, 3.994, 14.616], [3.742, 1.601, 15.938], [5.613, 0.855, 17.528], [5.613, 2.346, 14.349], [3.742, 3.376, 16.99], [5.613, 5.14, 14.886], [3.742, 4.522, 17.261], [5.613, 3.994, 14.616]], "layer": [0, 0, 0, 0, 0, 0, 0, 0, 0, 0, 0, 0, 0, 0, 1, 1, 1, 1, 1, 1, 1, 1, 1, 1, 1, 1, 1, 1], "starting_moments_muB": [4.0, 0.0, 0.0, 0.0, 0.0, 0.0, 0.0, -4.0, 0.0, 0.0, 0.0, 0.0, 0.0, 0.0, 4.0, 0.0, 0.0, 0.0, 0.0, 0.0, 0.0, -4.0, 0.0, 0.0, 0.0, 0.0, 0.0, 0.0]}, "structure": {"lattice_angstrom": [[7.3882, -0.0113, 0.0], [-1.855, 5.2763, 0.0], [0.0, 0.0, 25.92]], "symbols": ["Fe", "S", "S", "N", "N", "C", "C", "Fe", "S", "S", "N", "N", "C", "C", "Fe", "S", "S", "N", "N", "C", "C", "Fe", "S", "S", "N", "N", "C", "C"], "positions_angstrom": [[0.003, 0.0, 10.0], [-0.011, 4.462, 11.611], [1.854, 0.809, 8.386], [-0.014, 1.717, 11.016], [1.858, 3.553, 8.981], [-0.008, 2.856, 11.276], [1.851, 2.415, 8.721], [3.697, -0.006, 10.0], [3.684, 4.456, 11.611], [5.548, 0.804, 8.386], [3.68, 1.711, 11.016], [5.552, 3.548, 8.981], [3.687, 2.85, 11.276], [5.545, 2.409, 8.721], [-0.005, 1.588, 15.92], [1.838, 0.773, 17.534], [1.847, 2.397, 14.309], [-0.021, 3.305, 16.939], [1.851, 5.142, 14.904], [-0.014, 4.444, 17.199], [1.844, 4.003, 14.644], [3.689, 1.582, 15.92], [5.532, 0.767, 17.534], [5.541, 2.391, 14.309], [3.673, 3.3, 16.939], [5.545, 5.136, 14.904], [3.68, 4.439, 17.199], [5.538, 3.997, 14.644]], "layer": [0, 0, 0, 0, 0, 0, 0, 0, 0, 0, 0, 0, 0, 0, 1, 1, 1, 1, 1, 1, 1, 1, 1, 1, 1, 1, 1, 1], "moments_muB": [3.47, 0.0, -0.01, 0.04, -0.04, 0.0, 0.0, -3.47, 0.0, 0.01, -0.04, 0.04, 0.0, 0.0, 3.47, 0.01, 0.0, 0.04, -0.04, 0.0, 0.0, -3.47, -0.01, 0.0, -0.04, 0.04, 0.0, 0.0]}, "notes_on_the_results": {"warnings": ["The band gaps are those of this static order of the spins, and the bilayer's can depend strongly on the order between its layers. r²SCAN and HSE06 can give ordered moments, and with them a gap, to a crystal that is really a metal."]}, "run_times": ["r²SCAN+rVV10 single points, 2 runs (7 atoms): 10 to 18 s each on 16 vCPUs (AMD EPYC).", "r²SCAN+rVV10 relaxation of the lattice in the DFT code, 2 runs (28 atoms): 676 to 757 s each on 32 vCPUs (Intel Xeon).", "r²SCAN+rVV10 relaxation, 3 runs (14 to 28 atoms): 57 to 133 s each on 32 vCPUs (AMD EPYC, Intel Xeon).", "r²SCAN+rVV10 single points, 89 runs (28 atoms): 19 to 134 s each on 32 vCPUs (AMD EPYC, Intel Xeon).", "r²SCAN+rVV10 and HSE06 band edges, 2 runs (14 to 28 atoms): 123 to 574 s each on 32 vCPUs (Intel Xeon)."]}